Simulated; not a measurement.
{"formula": "KIO3", "space_group": "R3c", "property": "electric field gradients and quadrupole couplings", "method": {"name": "r²SCAN", "program": "dft", "known_error": "In our tests on 74 crystals, 83 quadrupole couplings of various elements lay typically 10% from the measured ones, and within 25% four times in five, though small ones can be far off."}, "notes": ["The gradients are for atoms at rest. Vzz is the tensor's principal value of largest size. A coupling is the size of eQVzz/h, for the isotope's tabulated quadrupole moment Q (Stone, IAEA, INDC(NDS)-0833, 2021).", "Spin–orbit coupling is left out, which can move the gradients at and beside I. In our tests it moved some heavy elements' by next to nothing, and Bi's in Bi₂Se₃ by over half.", "The remaining notes are on the crystal's structure and ground state.", "The gap in r²SCAN is typically 20 to 30% too narrow, by our tests.", "With spin–orbit coupling a gap in r²SCAN is usually too narrow, so it needn't be nearer the real one than the gap without."], "structure": {"cell": {"a": 6.295, "c": 15.536}, "sites": [["K", "6a", 0, 0, 0], ["I", "6a", 0, 0, 0.2496], ["O", "18b", 0.047, 0.4632, 0.4711]], "relaxed_in": "r²SCAN", "starting_structure": "a calculated one from the Materials Project"}, "values": {"sites": {"K": {"Vzz_1e21_V_per_m2": 1.12, "asymmetry": 0.0, "isotope": "39K", "quadrupole_coupling_size_MHz": 1.64, "highest_NQR_line_MHz": 0.818}, "I": {"Vzz_1e21_V_per_m2": -53.4, "asymmetry": 0.0, "Vzz_axis": "along c", "isotope": "127I", "quadrupole_coupling_size_MHz": 888, "highest_NQR_line_MHz": 266}, "O": {"Vzz_1e21_V_per_m2": 14.1, "asymmetry": 0.07, "isotope": "17O", "quadrupole_coupling_size_MHz": 8.71, "highest_NQR_line_MHz": 2.61}}}, "ground_state": {"method": "r²SCAN", "program": "dft", "energy_above_hull_meV_per_atom": 0, "magnetic_order": "none"}, "notes_on_the_results": {"notes": ["By Löwdin's projections, I's p orbital along the axis of Vzz holds 1.17 electrons, and the two across it 0.84 each on average. These counts move charge from anions to cations, so they compare only between sites with like neighbours, and to about 0.03 electron. In our tests such counts followed large changes of a gradient, but not always those of about 10%."]}, "run_times": {"this_property": ["r²SCAN single point with electric field gradients (10 atoms, 6×6×6 k-mesh): 9 s on 4 vCPUs (AMD EPYC).", "r²SCAN single point (10 atoms, 6×6×6 k-mesh): 11 s on 4 vCPUs (AMD EPYC).", "Together these used 80 vCPU-seconds."]}}